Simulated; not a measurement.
{"formula": "CsLiCeSe3", "space_group": "P2_1/m", "property": "band gap", "method": {"name": "HSE06, without phonons or spin–orbit coupling, but for the values that name the coupling", "program": "dft", "known_error": "In our three tests on gaps that end in an empty f level, HSE06 without spin–orbit coupling lay 0 to 1.1 eV above the measured optical gap."}, "notes": ["The change that spin–orbit coupling makes to the gap is from HSE06 made self-consistent with it.", "Coordinates of k are in the reciprocal axes of the conventional cell.", "The remaining notes are on the crystal's structure and ground state.", "r²SCAN leaves the 4f electron of trivalent Ce at the Fermi level, which can make an insulator a metal. A partly filled 4f shell has several states in r²SCAN, and a calculation can end in one that is up to 0.1 eV per atom above the lowest."], "caution": "The crystal's structure or ground state is in some doubt; see the notes after the results.", "values": {"band_gap_eV": 1.84, "gap_type": "indirect", "valence_top_at": "Γ", "conduction_bottom_at": "zone-boundary point k = (0, 0.5, 0.5)", "least_direct_gap_eV": 1.96, "least_direct_gap_at": "Γ", "band_gap_with_spin_orbit_eV": 1.71, "conduction_bottom_with_spin_orbit_at": "near k = (0.33, 0.5, 0.33)", "least_direct_gap_with_spin_orbit_eV": 1.79}, "structure": {"cell": {"a": 9.39, "b": 4.32, "c": 9.927, "beta": 109.03}, "sites": [["Cs", "2e", 0.2171, 0.25, 0.2618], ["Li", "2e", 0.0789, 0.25, 0.5976], ["Ce", "2e", 0.6825, 0.25, 0.153], ["Se", "2e", 0.1278, 0.25, 0.8681], ["Se", "2e", 0.5252, 0.25, 0.8485], ["Se", "2e", 0.8002, 0.25, 0.4464]], "relaxed_in": "r²SCAN+rVV10", "starting_structure": "a calculated one from the Alexandria database"}, "ground_state": {"method": "r²SCAN+rVV10", "program": "dft", "energy_above_hull_meV_per_atom": 23, "band_gap_eV": 1.05, "magnetic_order": "none"}, "notes_on_the_results": {"notes": ["The remaining notes are on the crystal's structure and ground state.", "Its Ce comes out tetravalent, with no moment, which is doubtful in a compound without N, O, F or Cl: in our tests Ce was trivalent in all 30 such compounds that had a gap and a measured structure, though most of their formulas ask for that. So the real crystal, if it exists, may have moments on Ce, and then a narrower gap or none, whatever the method's usual error."]}, "run_times": {"this_property": ["HSE06 single point with band energies (12 atoms, 48 k-points, bands at 5 k-points): 2.7 min on 32 vCPUs (Intel Xeon).", "HSE06 single point with band energies (12 atoms, 12 k-points, bands at 7 k-points): 2.5 min on 16 vCPUs (Intel Xeon).", "r²SCAN+SOC single point with band energies (12 atoms, 24 k-points, with a search for the band edges over many further k-points): 8 s on 16 vCPUs (AMD EPYC).", "HSE06+SOC single point with band energies (12 atoms, 12 k-points, bands at 1 k-point): 5.7 min on 32 vCPUs (Intel Xeon).", "r²SCAN single point, 2 runs (12 atoms): 16 s (24 k-points) and 33 s (120 k-points) on 4 vCPUs (Intel Xeon).", "r²SCAN single point with band energies (12 atoms, 24 k-points, bands at 68 k-points): 8 s on 16 vCPUs (AMD EPYC).", "r²SCAN single point with band energies (12 atoms, 24 k-points, bands at 23 k-points): 26 s on 4 vCPUs (Intel Xeon).", "Together these used 5.3 vCPU-hours."]}}